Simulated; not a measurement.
{"property": "core-level binding energies and their shifts (XPS)", "surface": "hydroxylated monoclinic HfO₂(-111), with 2.3 terminal OH and 2.3 bridging OH per nm²", "species": "What this step leaves on the surface.", "step": "Co-reactant's ligand exchange, on hydroxylated monoclinic HfO₂(-111), with 2.3 terminal OH and 2.3 bridging OH per nm²: first SiMe₂(NMe₂)₂ binds at O–H and loses NMe₂ as HNMe₂; and in this step H₂O replaces the grafted group's NMe₂ with OH, releasing HNMe₂", "equation": "O–SiMe₂(NMe₂)* + H₂O → O–SiMe₂(OH)* + HNMe₂", "notation": "A star marks what is bound to the surface. The atoms before a grafted atom count the surface's hydrogens that its ligands have taken, and it may be bonded to more. Me is methyl and NMe₂ is dimethylamido.", "molecules": ["SiMe₂(NMe₂)₂, bis(dimethylamino)dimethylsilane", "H₂O, water", "HNMe₂, dimethylamine"], "structure_from": "r²SCAN+rVV10 in our DFT code relaxed it, after a search with a learned potential. In that functional the step's energy is -0.61 eV, where a negative one is downhill. That doesn't show that the step occurs, and the product may have lower forms.", "series": ["Core levels after a step on several surfaces: first SiMe₂(NMe₂)₂ binds at X–H and loses NMe₂ as HNMe₂; and in this step H₂O replaces the grafted group's NMe₂ with OH, releasing HNMe₂, changing the surface", "Core levels after a step on hydroxylated monoclinic HfO₂(-111), with 2.3 terminal OH and 2.3 bridging OH per nm²: first a precursor of Si binds at O–H and loses NMe₂ as HNMe₂; and in this step H₂O replaces the grafted group's NMe₂ with OH, releasing HNMe₂, changing the rest of the precursor"], "slab": "The slab was cut from the bulk crystal, with 3 trilayers, of which the lowest is held. Water was split on it, at places that were sought with the learned potential PET-MAD and ranked in r²SCAN+rVV10. Its back has the same ending, which is held too. Here its cell has 79 O, 36 Hf, 18 H, Si and 2 C in all, on 1.31 nm², which makes 0.76 of the added species per nm². A terminal OH can lean over to bridge two Hf at almost no change of energy, so an adsorbate can move it. On the like face of ZrO₂ every OH is bridging.", "definition": "A binding energy is the energy that takes one electron out of that atom's core shell, with the other electrons relaxed and the nuclei held, as in the main line of an X-ray photoelectron spectrum (XPS). It counts from the clean face's vacuum level, with the substrate's own lines held where they are on the clean face, as spectra are aligned in practice. A measured spectrum counts from the sample's Fermi level, and so lies several eV lower, so it's the distances between the lines here, the substrate's included, that compare with one. A shift is this line less the other, so that a positive one is a higher binding energy. Its initial-state part is the change in the depth of the shell's Kohn–Sham level without a hole, and its final-state part is the rest, which is negative where the hole is better screened. Satellites, multiplets and vibrations are left out.", "method": "Plane-wave PAW DFT in VASP 6.6.1, in r²SCAN, HSE06 and PBEsol, all on that one structure, with a cutoff of 450 eV, real-space projectors, Gaussian smearing of 0.05 eV, the Γ point, and the Coulomb kernel cut off across the vacuum. The PAW files are O, Hf_sv_GW, H, Si_GW and C. Each energy is the difference of two self-consistent total energies, with and without the hole (ΔSCF). The hole is spherical and has no spin, and the rest of the core is frozen. The runs have no spin. The electron leaves the slab. Our own classical correction turns the thin slab, with a hole in every cell, into a thick solid with one hole. It treats the hole as a charge in a layered dielectric (after Komsa and Pasquarello, Phys. Rev. Lett. 110, 095505, 2013), whose permittivity is the slab's own answer to a field in r²SCAN. With a hole the bands' fillings are held, with few or no empty bands, so VASP's warnings of too few bands and of their order are expected. The energy is minimised until a step gains under 3 meV, or for at most 16 steps (twice, if those still gain over 30), in PBEsol from the ground state's orbitals, and then in each other functional from the last one's. That aims at the state which grows out of the ground state, though where the hole pulls an empty level down, electrons can drift into it. Charges are Bader's, from critic2, and count the hole's own. They're only a rough guide to a shift, since a hole makes its atom's basin swell, and the border between two atoms of one element moves easily. So a species' gain of Bader electrons overstates what the hole draws from the slab, most of all where its atom is bonded to the surface. A bond here is a distance within about 0.4 Å of the sum of two covalent radii. For H that is 0.3 Å, so a line's fragment may be named without an H that bridges to the surface.", "scale": "The calculation gives only differences, so each functional is made to match one measured line of each element, which no shift depends on: Si 2p3/2 at 107.1 eV in SiH4 gas (our estimate from the 107.3 eV that Ozaki et al., 2016 give for Si 2p, which we take for the doublet's centre); O 1s at 539.9 eV in H2O gas (as given by Ozaki et al., 2016); C 1s at 290.84 eV in CH4 gas (as given by Wang and Chong, 2025); Hf 4f7/2 at 14.2 eV from the Fermi level in hafnium (as given by the X-Ray Data Booklet), with HSE06 made to match r²SCAN on HfCl4 gas instead. ", "known_errors": "Our lab check was on OH, water and small molecules on oxides, half of them on TiO₂. r²SCAN missed 14 measured shifts between two lines of one element in one sample by 0.30 eV on average, or 11% of their mean size (HSE06 by 0.31 eV and PBEsol by 0.29 eV), and by 1.1 at most, and had the right sign in 14 of the 14 of 0.2 eV or more. It missed 4 distances between lines of unlike elements by 0.34 eV on average, or 0.16% (HSE06 by 0.26 eV and PBEsol by 0.53 eV), and by 0.5 at most. That met our own marks. It had no case like this one, with such a species on this sort of substrate, so these values' errors may be larger. A transition metal's own line in a compound is less sure: r²SCAN missed 6 measured shifts of Ti, Cr, Fe and Co between gases by 0.45 eV on average, or 18% (HSE06 by 0.30 eV). The scale of Hf is set in a metallic crystal, and carries over to other materials less well. On such scales r²SCAN's binding energies of gases were off from measurements by -0.1 to +0.1 eV for Sn, -1.2 to -0.3 eV for Ti, -1.1 to -0.3 eV for Cr, +0.3 to +0.4 eV for Fe and +0.2 to +0.9 eV for Co (at most 0.3%), and no other element was tested. A distance between such a line and another element's has that error too, and shifts between like compounds should be surer. On the molecules by which we chose the PAW files, r²SCAN's shifts differed on average from those of all-electron PySCF, whose whole core relaxes, by 0.18 eV for Si (7%; 6 molecules; 0.11 eV in the final-state part alone), 0.03 eV for O (2%; 8 molecules; 0.05 eV in the final-state part alone), 0.05 eV for C (1%; 10 molecules; 0.03 eV in the final-state part alone) and 0.04 eV for Hf (2%; 3 molecules; 0.25 eV in the final-state part alone). In tests on a few insulators and semiconductors, a line moved by 0.03 eV on average and 0.16 at most with the holes twice as far apart, at the same coverage (21 holes, in PBEsol); by 0.03 eV on average and 0.10 at most with a thicker slab (9 holes, in PBEsol); by 0.01 eV on average and 0.08 at most with a finer k-mesh (15 holes, in PBEsol); by 0.03 eV on average and 0.13 at most with a cutoff of 600 eV and exact projectors (9 holes, in r²SCAN). Between our thin slabs of one compound, the distance of the substrate's own lines from each other varies by up to about 0.4 eV (0.7 in SrTiO₃). No shift of a surface species from a free molecule was checked against measurements, and such a one also has the error of the face's vacuum level. The lines are for this coverage, and include the field of the species in the other cells. In three PBEsol tests outside metals, a quarter of the coverage moved a line by 0.14 to 0.37 eV, or 14 to 27% of the species' change to the vacuum level. A line also depends on its structure: bonds 0.02 Å shorter moved one molecule's Hf 4f by 0.22 eV.", "substrate": {"about": "Its own lines are of a hole on one atom near the clean slab's middle, which is only 5 Å under its outermost atoms, moved by their initial-state shifts to the mean of that element's atoms there.", "binding_energy_eV": {"Hf 4f7/2": {"r²SCAN": 21.33, "HSE06": 21.31, "PBEsol": 20.97}, "O 1s": {"r²SCAN": 535.2, "HSE06": 535.2, "PBEsol": 535.35}}, "standard_deviation_of_those_atoms'_levels_in_r²SCAN_eV": {"Hf": 0.05, "O": 0.21}, "electronic_permittivity_in_the_slab's_middle_in_r²SCAN": 4.5, "change_of_the_vacuum_level_from_the_clean_face's_in_r²SCAN_eV": -0.43}, "lines": [{"line": "Si 2p3/2", "atom": "Si1", "which_is": "Si in C2H7OSi, bonded to O and 2 C, and to O of the surface", "atoms_like_it_with_itself": 1, "bond_lengths_ang": {"O": [1.73], "C": [1.86, 1.86], "surface O": [1.62]}, "height_over_the_clean_face's_outermost_heavy_atom_ang": 1.1, "binding_energy_eV": {"r²SCAN": 106.61, "HSE06": 106.65, "PBEsol": 106.49}, "shifts": [{"from": "free SiMe2(NMe2)2's Si bonded to 2 N and 2 C", "eV": {"r²SCAN": 0.67, "HSE06": 0.68, "PBEsol": 0.59}, "initial-state_part_in_r²SCAN_eV": 1.43, "final-state_part_in_r²SCAN_eV": -0.76}], "in_r²SCAN": {"bader_charge_without_and_with_the_hole_e": [2.99, 2.55], "species'_gain_of_bader_electrons_with_the_hole": 0.31, "correction_for_the_hole's_images_already_included_eV": 2.74}}, {"line": "O 1s", "atom": "O2", "which_is": "O in C2H7OSi, bonded to H and Si, and to Hf of the surface", "atoms_like_it_with_itself": 1, "bond_lengths_ang": {"H": [0.97], "Si": [1.73], "surface Hf": [2.26]}, "height_over_the_clean_face's_outermost_heavy_atom_ang": 0.4, "binding_energy_eV": {"r²SCAN": 538.27, "HSE06": 538.24, "PBEsol": 538.19}, "shifts": [{"from": "the substrate's own line", "eV": {"r²SCAN": 3.07, "HSE06": 3.05, "PBEsol": 2.84}, "initial-state_part_in_r²SCAN_eV": 1.65, "final-state_part_in_r²SCAN_eV": 1.42}, {"from": "free H2O's O bonded to 2 H", "eV": {"r²SCAN": -1.63, "HSE06": -1.66, "PBEsol": -1.71}, "initial-state_part_in_r²SCAN_eV": 1.29, "final-state_part_in_r²SCAN_eV": -2.92}], "in_r²SCAN": {"bader_charge_without_and_with_the_hole_e": [-1.46, null], "species'_gain_of_bader_electrons_with_the_hole": 0.19, "correction_for_the_hole's_images_already_included_eV": 2.6}}, {"line": "C 1s", "atom": "C3", "which_is": "C in C2H7OSi, bonded to 3 H and Si", "atoms_like_it_with_itself": 2, "bond_lengths_ang": {"H": [1.09, 1.09, 1.1], "Si": [1.86]}, "height_over_the_clean_face's_outermost_heavy_atom_ang": 1.4, "binding_energy_eV": {"r²SCAN": 289.31, "HSE06": 289.35, "PBEsol": 289.31}, "shifts": [{"from": "free SiMe2(NMe2)2's C bonded to 3 H and Si", "eV": {"r²SCAN": -0.27, "HSE06": -0.25, "PBEsol": -0.32}, "initial-state_part_in_r²SCAN_eV": 0.71, "final-state_part_in_r²SCAN_eV": -0.98}], "in_r²SCAN": {"bader_charge_without_and_with_the_hole_e": [-0.81, -1.42], "species'_gain_of_bader_electrons_with_the_hole": 0.12, "correction_for_the_hole's_images_already_included_eV": 2.75}}, {"line": "Hf 4f7/2", "atom": "Hf4", "which_is": "surface Hf bonded to 6 O, and to O of the species", "atoms_like_it_with_itself": 1, "bond_lengths_ang": {"O": [2.05, 2.06, 2.14, 2.14, 2.18, 2.28], "species O": [2.26]}, "height_over_the_clean_face's_outermost_heavy_atom_ang": -1.6, "binding_energy_eV": {"r²SCAN": 21.58, "HSE06": 21.57, "PBEsol": 21.2}, "shifts": [{"from": "the substrate's own line", "eV": {"r²SCAN": 0.25, "HSE06": 0.27, "PBEsol": 0.23}, "initial-state_part_in_r²SCAN_eV": 0.11, "final-state_part_in_r²SCAN_eV": 0.14}], "in_r²SCAN": {"bader_charge_without_and_with_the_hole_e": [2.68, 2.83], "correction_for_the_hole's_images_already_included_eV": 2.33}}, {"line": "O 1s", "atom": "O5", "which_is": "surface O bonded to Hf, and to Si of the species", "atoms_like_it_with_itself": 1, "bond_lengths_ang": {"Hf": [2.05], "species Si": [1.62]}, "hydrogen_bonds": ["accepted from O, 2.12 Å from the H"], "height_over_the_clean_face's_outermost_heavy_atom_ang": 0.0, "binding_energy_eV": {"r²SCAN": 535.55, "HSE06": 535.52, "PBEsol": 535.63}, "shifts": [{"from": "the substrate's own line", "eV": {"r²SCAN": 0.35, "HSE06": 0.32, "PBEsol": 0.28}, "initial-state_part_in_r²SCAN_eV": -0.37, "final-state_part_in_r²SCAN_eV": 0.72}], "in_r²SCAN": {"bader_charge_without_and_with_the_hole_e": [-1.5, -0.86], "correction_for_the_hole's_images_already_included_eV": 2.55}}], "agreement_of_the_functionals": {"shifts_whose_sign_they_agree_on": 6, "shifts_whose_sign_they_disagree_on": 0, "their_mean_span": "0.09 eV, or 9% of the shifts' mean size"}, "clean_face's_top_atoms'_binding_energies_in_r²SCAN_eV": ["O bonded to H and Hf, 0.0 Å deep: 535.96", "Hf bonded to 7 O, 1.9 Å deep: 21.28", "Hf bonded to 7 O, 2.2 Å deep: 21.59", "O bonded to H and 2 Hf, 0.6 Å deep: 536.22", "O bonded to 3 Hf, 1.3 Å deep: 534.75", "O bonded to 3 Hf, 1.2 Å deep: 535.15", "Hf bonded to 6 O, 1.9 Å deep: 21.52", "O bonded to 4 Hf, 2.8 Å deep: 535.51", "O bonded to 3 Hf, 2.0 Å deep: 534.75", "O bonded to 3 Hf, 1.7 Å deep: 535.11", "O bonded to 3 Hf, 3.2 Å deep: 535.19"], "structure": {"about": "In Å, with z along the outward normal. The atoms with lines are numbered, and the rest of the species and the slab's nearest atoms follow.", "cell_ang": [[11.87, 0.0, 0.0], [-4.945, 11.033, 0.0], [0.0, 0.0, 25.0]], "atoms": ["Si1 0.00 0.00 0.00", "O2 0.88 1.33 -0.66", "C3 1.24 -1.36 0.29", "Hf4 1.89 1.51 -2.67", "O5 -1.19 -0.38 -1.03", "H 1.49 -1.46 1.35", "H 0.83 -2.32 -0.03", "H 2.17 -1.17 -0.25", "C -0.71 0.68 1.57", "H -1.30 -0.09 2.08", "H -1.38 1.52 1.37", "H 0.06 1.02 2.26", "H 0.56 2.22 -0.44", "O 3.14 3.10 -3.02", "Hf -1.09 -0.04 -3.04", "O 2.90 0.58 -4.20", "H -2.16 -2.25 -1.26", "O 0.11 1.58 -3.86", "O 3.62 0.70 -1.70", "O 0.99 -0.48 -2.58", "O 0.80 3.46 -2.22", "H 4.12 1.44 -1.27", "O -3.09 -0.59 -3.01", "O 0.16 -4.02 -2.23", "O 3.41 -1.90 -2.80", "O -2.19 1.80 -2.83", "Hf 1.39 -2.47 -3.01", "O -2.68 -2.96 -1.69", "O -0.71 -2.03 -3.72", "Hf 4.62 -0.30 -3.30", "Hf 2.05 4.94 -3.00", "Hf -0.97 3.40 -3.31", "O 1.78 2.11 -6.19"]}, "run_times": ["the ground state of a slab in VASP, in PBEsol and then r²SCAN and then HSE06, with its answer to a field (136 atoms): 3,252 s on 16 vCPUs (AMD EPYC).", "a core hole of a slab in VASP, in PBEsol and then r²SCAN and then HSE06, 5 runs (136 atoms): 1,682 to 2,766 s each on 16 vCPUs (AMD EPYC, Intel Xeon)."]}